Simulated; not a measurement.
{"formula": "LaYGa2O6", "space_group": "Pmc2_1", "property": "Bader charges", "method": {"name": "r²SCAN, with Bader's analysis of the density", "program": "our DFT code", "known_error": "In our tests on over 100 crystals, our DFT code's and VASP's mean charges of an element differed by 0.01 e in the median, and by about 0.3 e at most, in perchlorates, where our DFT code's match a calculation with all the electrons."}, "notes": ["A Bader charge is not an oxidation state: in a salt it's usually smaller, and in an alloy it also counts how the atoms share the space.", "Our own script averages the atoms' charges, and gives any maximum of the density on a bond between two like atoms of a non-metal or metalloid to those atoms.", "The remaining notes are on the crystal's structure and ground state.", "The gap in r²SCAN is typically 20 to 30% too narrow, by our tests."], "structure": {"cell": {"a": 7.711, "b": 5.383, "c": 5.522}, "sites": [["La", "2a", 0, 0.2398, 0], ["Y", "2b", 0.5, 0.2626, 0.1002], ["Ga", "4c", 0.2577, 0.2471, 0.5421], ["O", "2a", 0, 0.32, 0.5513], ["O", "2b", 0.5, 0.1486, 0.5058], ["O", "4c", 0.2153, 0.0468, 0.243], ["O", "4c", 0.3063, 0.4565, 0.8335]], "relaxed_in": "r²SCAN", "starting_structure": "a calculated one from the Open Quantum Materials Database"}, "values": {"mean_charges_e": {"La": 2.14, "Y": 2.26, "Ga": 1.99, "O": -1.4}, "mean_basin_volumes_Å3": {"La": 17.0, "Y": 12.2, "Ga": 6.8, "O": 12.0}}, "ground_state": {"method": "r²SCAN", "program": "our DFT code", "energy_above_hull_meV_per_atom": 37, "magnetic_order": "none"}, "run_times": {"this_property": ["Our DFT code, r²SCAN single point with Bader charges (20 atoms, 180 k-points): 43 s on 4 vCPUs (AMD EPYC)."]}}